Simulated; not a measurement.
{"formula": "GaIrO4", "space_group": "I4_1md", "property": "band gap", "method": {"name": "HSE06, without phonons or spin–orbit coupling", "program": "dft", "known_error": "In our one test on a magnet of a 4d or 5d metal HSE06's gap was about 2 eV wider than the measured one, and in 44 magnetic insulators of 3d metals it missed by 0.7 eV on average."}, "notes": ["HSE06 with spin–orbit coupling isn't set up here for magnets.", "Spin–orbit coupling, which is left out, may change this gap.", "An atomic sphere holds only a third to three quarters of a 4d or 5d ion's spin.", "Coordinates of k are in the reciprocal axes of the conventional cell.", "The remaining notes are on the crystal's structure and ground state.", "Without a U, r²SCAN can turn an insulating oxide or halide with moments into a metal.", "The magnetic orders were compared without spin–orbit coupling, which is strong on Ir, and can change which is lowest.", "r²SCAN can give a metal moments that are too large, or that the real one lacks, and can choose the wrong order."], "caution": "Some of these results are doubtful; see the notes after them.", "values": {"band_gap_eV": 0.98, "gap_type": "indirect", "valence_top_at": "zone-boundary point k = (1, 0, 0)", "conduction_bottom_at": "Γ", "least_direct_gap_eV": 1.29, "least_direct_gap_at": "zone-boundary point k = (0.5, 0, 0.5)", "band_gap_with_spin_orbit_eV": null, "sizes_of_the_largest_moments_within_atomic_spheres_μB": {"Ir": 0.77, "O": 0.14}}, "structure": {"cell": {"a": 6.349, "c": 6.137}, "sites": [["Ga", "4a", 0, 0, 0], ["Ir", "4a", 0, 0, 0.4872], ["O", "8b", 0, 0.1948, 0.2429], ["O", "8b", 0, 0.1953, 0.7396]], "relaxed_in": "r²SCAN", "starting_structure": "a calculated one, made by putting other elements into a structure from the Materials Project or the Crystallography Open Database and relaxing it with the learned potential PET-OMat"}, "ground_state": {"method": "r²SCAN", "program": "dft", "energy_above_hull_meV_per_atom": 0, "band_gap_eV": 0.0, "band_gap_with_spin_orbit_eV": 0.0, "magnetic_order": "antiferromagnetic"}, "notes_on_the_results": {"notes": ["HSE06 can hold up moments and open a false gap in a compound of a 4d or 5d metal that is really a metal, as many ruthenates and molybdates are.", "The structure was relaxed as a metal's, since r²SCAN leaves it no gap.", "The remaining notes are on the crystal's structure and ground state.", "Spin–orbit coupling takes the ground state's density of states at the Fermi level from 0.13 to 0.24 per eV per atom.", "By the formula's charges, its Ir has four 5d electrons, and in an octahedron spin–orbit coupling usually leaves such an ion with no moment (J = 0). So the real crystal may well have no moments on Ir, and no order of them. In our tests K₂OsBr₆ and Ba₂YIrO₆ kept their moments even with the coupling, though both are really non-magnetic (Warzanowski et al., doi:10.1103/PhysRevB.108.125120, 2023; and Hammerath et al., arXiv:1707.06027, 2017).", "Spin–orbit coupling takes the ground state's largest spin moment from 0.53 to 0.33 μB."]}, "run_times": {"this_property": ["HSE06 single point with band energies, 2 runs (12 atoms, 5×5×5 k-mesh, spin-polarised): 67 s (bands at 4 k-points) and 74 s (bands at 6 k-points) on 16 vCPUs (AMD EPYC).", "PBEsol+U single point, 6 runs (12 atoms, 3×3×3 k-mesh, spin-polarised): 5 to 10 s each on 4 vCPUs (AMD EPYC), summing to 47 s.", "PBEsol+U search for the lowest filling of the orbitals (12 atoms, 3×3×3 k-mesh, spin-polarised, light settings): 7 s on 4 vCPUs (AMD EPYC).", "HSE06 single point with band energies (12 atoms, 5×5×5 k-mesh, bands at 5 k-points, spin-polarised): 2.4 min on 16 vCPUs (AMD EPYC).", "Together these used 79 vCPU-minutes."]}}